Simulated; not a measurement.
{"material": "amorphous Ge₁₆As₁₁Se₇₃", "nominal_atomic_percent": {"As": 11.0, "Ge": 16.0, "Se": 73.0}, "how_its_cells_were_made": "A learned potential (a NEP) cooled 6 melts of about 100 atoms (starting temperature 1200 K) at 0.7 K/ps, under 0.3 GPa, and another, PET-MAD, annealed them. VASP, in r²SCAN+rVV10 without spin, then relaxed each glass's atoms and volume at 0 K. The melts were cooled under a load, which was chosen to bring six trial glasses near their measured densities. So fast a quench leaves more disorder than a real glass has, and the composition may really crystallise or unmix.", "cells": 6, "density": {"method": "The volume that VASP's r²SCAN+rVV10 gave after the learned potential's quench.", "known_error": "It was about 4% under the measured density in 32 chalcogenide glasses and films.", "g_per_cm3": 4.28}, "thermal_conductivity": {"method": "Calculated by the harmonic theory of Allen and Feldman, in r²SCAN+rVV10 without spin, by our plane-wave PAW DFT code. That relaxed each cell's atoms again at its volume, to 0.003 eV/Å, and found its force constants by perturbation theory, at 300 eV and Γ. They were interpolated to 4×4×4 wavevectors, with the long-ranged forces of the Born charges. A mode's diffusivity sums its couplings to the others by the heat flux, and we gave that sum's delta function a Gaussian's standard deviation of 0.37 to 0.4 meV, which is four spacings of the lower half of the modes. The modes have Bose–Einstein statistics, and the structure is frozen at every temperature. Anharmonicity, the long free paths of sound waves, any electrons' heat and a film's interfaces are left out.", "known_error": "It usually reads low, and it failed its check on changes. For about 35 chalcogenide glasses and films at room temperature, it gave a median of about 0.75 of the measured value, and 0.6 to 1.15 for eight in ten. Most bulk selenides read about 0.7, as did Ge₂Sb₂Te₅, the best-measured film, while one laboratory's films and two Te-rich glasses mostly read high. It followed the changes among bulk Ge–Ga–Se glasses, but among like tellurides it did worse than assuming none. Other temperatures are unchecked, and many such glasses soften or crystallise below 600 K.", "numerical_tests": "In tests on about ten chalcogenide cells, another k-point moved the value at 300 K by up to 4%, and the recommended 500 eV by about 1% at most. Leaving out the Born charges' forces lowered it by 2 to 6%. VASP's force constants, with our own sum, gave 7% more in one cell. Twice the atoms moved GeSe₂'s by −1 ± 3%.", "at_300_k_w_per_m_k": 0.138, "its_standard_error_over_the_cells": 0.003, "by_cell_at_300_k_w_per_m_k": {"1": 0.136, "2": 0.14, "3": 0.143, "4": 0.138, "5": 0.126, "6": 0.146}, "thermal_diffusivity_at_300_k_mm2_per_s": 0.106, "by_temperature_w_per_m_k": {"100 K": 0.125, "150 K": 0.132, "200 K": 0.135, "250 K": 0.137, "300 K": 0.138, "400 K": 0.139, "500 K": 0.14, "600 K": 0.14}}, "minimum_thermal_conductivity": {"method": "Cahill and Pohl's formula, for comparison, with the speeds of sound from Voigt's averages of VASP's r²SCAN+rVV10 elastic constants. For those a learned potential proposed how the ions follow a strain.", "known_error": "It reads high. For about 35 chalcogenides, the value at 300 K was a median 1.3 times the measured one, and 1.1 to 2.1 for eight in ten. Such cells' Young's moduli average about 14% under the measured ones, so the speeds are probably a little low.", "longitudinal_and_transverse_speeds_km_per_s": [2.11, 1.14], "at_300_k_w_per_m_k": 0.25, "at_high_temperature_w_per_m_k": 0.25}, "thermodynamics": {"method": "Our harmonic sums over the same r²SCAN+rVV10 modes of our DFT code, at constant volume.", "known_error": "They weren't checked against measurements. They leave out anharmonicity, expansion, the glass transition and the configurational entropy.", "heat_capacity_j_per_g_k": {"100 K": 0.22, "150 K": 0.264, "200 K": 0.286, "250 K": 0.297, "300 K": 0.304, "400 K": 0.312, "500 K": 0.315, "600 K": 0.317}, "vibrational_entropy_at_300_k_j_per_k_and_mole_of_atoms": 41.3, "zero_point_energy_mev_per_atom": 27.2}, "vibrations": {"method": "Our sums over the same harmonic r²SCAN+rVV10 modes and Allen–Feldman diffusivities of our DFT code, with the cells pooled. A participation ratio is 1 where all atoms share a mode's energy equally.", "known_error": "They weren't checked against measurements. In four cells of various glasses, VASP's wavenumbers agreed within about 5 cm⁻¹ (root mean square). So small a cell describes the lowest band poorly, and overstates a localised mode's participation ratio.", "columns": ["per cent of the modes", "their mean diffusivity in mm²/s", "per cent of the conductivity at 300 K", "their mean participation ratio at Γ", "per cent of the infrared intensity at Γ, by the Born charges of every cell"], "by_wavenumber_per_cm": {"0 to 20": [3.1, 0.412, 12.8, 0.39, 0.1], "20 to 40": [9.2, 0.267, 24.3, 0.47, 0.6], "40 to 60": [10.4, 0.194, 19.9, 0.45, 1.0], "60 to 80": [10.3, 0.148, 15.0, 0.44, 1.7], "80 to 100": [10.3, 0.109, 11.0, 0.41, 3.0], "100 to 120": [8.3, 0.073, 5.9, 0.35, 3.2], "120 to 140": [6.0, 0.045, 2.6, 0.26, 1.8], "140 to 160": [1.9, 0.013, 0.3, 0.13, 0.9], "160 to 180": [0.2, 0.003, 0.0, 0.05, 0.5], "180 to 200": [4.2, 0.011, 0.4, 0.1, 4.6], "200 to 220": [3.8, 0.015, 0.5, 0.1, 10.8], "220 to 240": [6.2, 0.021, 1.1, 0.11, 17.2], "240 to 260": [7.8, 0.027, 1.8, 0.15, 20.5], "260 to 280": [9.3, 0.032, 2.6, 0.18, 16.4], "280 to 300": [5.5, 0.025, 1.2, 0.13, 10.2], "300 to 320": [3.2, 0.017, 0.5, 0.08, 6.8], "320 to 340": [0.2, 0.002, 0.0, 0.04, 0.7]}}, "dielectric_response": {"method": "Perturbation theory in r²SCAN+rVV10 by our DFT code, on one shifted k-point, with the ions' part from the harmonic modes at Γ. One soft mode can dominate that part in a cell, so these are medians over every cell.", "known_error": "These weren't checked against measurements, and defect levels in a quenched cell's gap can inflate them. In 99 chalcogenide cells the electronic constant was a median 6% above that of a method in VASP, and the static one 9%. In cells 4 and 5, the program warned that the k-points may be too few for this response.", "electronic_dielectric_constant": 6.92, "static_dielectric_constant": 9.21, "mean_born_charges_e": {"As": 1.67, "Ge": 2.4, "Se": -0.79}}, "run_times": ["r²SCAN+rVV10 relaxation, perturbation theory with a field and Allen–Feldman sums in our DFT code, 6 runs (97 to 102 atoms): 1,009 to 1,233 s each on 16 vCPUs (AMD EPYC)."]}